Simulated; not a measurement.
{"material": "amorphous SiO₂/largely crystalline HfO₂ with an oxide layer of 75% Ba and 25% Lu", "family": "dipole layers between amorphous silica and largely crystalline hafnia", "design": {"dopant": "Ba", "codopant": "Lu", "share": 25}, "added_cations_1e14_per_cm2": {"Ba": 5.44, "Lu": 1.81}, "method": "Learned potentials made this structure. NEP89 quenched the two films, and PET-MAD relaxed them, and then, with every mass set to 25 u, melted the middle of the stack at 5000 K, held it at 3200 K for 4.5 ps, cooled it to 1400 K in 9 ps and then to 100 K, and relaxed it. r²SCAN at 500 eV (PAW, Γ point, dipole correction) then relaxed it for up to 12 steps, towards 0.12 eV/Å. Atoms tagged 0 stayed where the potentials put them, and those tagged 2 moved as one body. The undoped stacks' and crystalline oxides' values were calculated beforehand in the DFT code, with the same PAW files. A threshold shift is the vacuum step of a blank, which is the same stack with a layer of HfO₂, less this stack's.", "check_against_measurements": "This method missed its check: for six elements, differences between mean shifts were 0.32 V off, where 0.25 was allowed and predicting no change gives 0.44. That supports a large change's direction, and not its size. The other quantities are unchecked. No measured shift was compared for Ba. No measured shift was compared for Lu.", "limits": "There is no silicon channel, gate metal or fixed charge, and the layer was put at the interface by hand. The potentials have no explicit long-range electrostatics. PET-MAD's energies favour large dipoles more than r²SCAN's do, so it probably exaggerates differences between layers. The slab's free faces can set its gap. The melt's height is fixed by an assumed volume for each oxide, which the added thickness mostly repeats.", "note": "This is one small glass. Its step scatters from glass to glass by 0.6 to 1.2 V, depending on the layer, so only the mean of many is a prediction. A state's shares are as the DFT code divides it among the atoms, and another division would give other shares.", "zero_of_the_shifts": "The blank only adds HfO₂ to HfO₂, which should shift nothing, yet its vacuum step lies 0.26 ± 0.05 V from that of the stack with no layer, for an unknown cause. So the zero of these shifts is unsure by about that much, and those from the blank were mostly more negative than the measured ones.", "threshold_shift_of_all_cells_V": {"mean": -1.091, "standard_error": 0.083, "cells": 128, "mean_from_the_stack_with_no_layer": -0.827}, "r2SCAN": {"vacuum_step_hafnia_less_silica_eV": 1.561, "slab_gap_eV": 2.297, "highest_filled_state_shares": {"O": 0.95, "Si": 0.0, "Hf": 0.04, "Ba": 0.01, "Lu": 0.01}, "lowest_empty_state_shares": {"O": 0.67, "Si": 0.3, "Hf": 0.0, "Ba": 0.03, "Lu": 0.0}, "threshold_shift_V": -3.062, "largest_force_left_eV_per_angstrom": 0.109, "dopants": {"Ba": {"effective_coordination_number": 5.84, "oxygen_bond_angstrom": 2.68, "share_of_its_oxygens_on_Si": 0.58, "share_of_its_oxygens_on_Hf": 0.52}, "Lu": {"effective_coordination_number": 5.17, "oxygen_bond_angstrom": 2.175, "share_of_its_oxygens_on_Si": 0.36, "share_of_its_oxygens_on_Hf": 0.64}}, "Si_O_Si_bridges": 41, "oxygens_on_one_Si": 13, "O_O_bonds": 0}, "structure_from_the_learned_potentials": {"cell_angstrom": [10.5, 10.5, 30.0], "elements": "O Si O O O O Si O O O Si O O O Si O O Si O Si O Si O O O Si O Si Si O Si Si O O O O Si O O O O O Si O O O O O Si Si Si Si O O O O O O O O Si O O Si Si Si O O Si O Si O O Hf O Hf Hf Hf Hf O Hf O Hf Hf O O Hf O Hf O Hf O Hf O O Hf O O O Hf O Hf O O O O O O O O O O Hf O O O O O O O O O O O Hf Hf Hf O Hf O O Hf O O O O Hf O Hf O Hf O O O Ba O O O Ba Ba Ba O O Lu O O Ba O O Ba Lu", "tags": "01010000100110100100010101110100001000111101111011010101101111101001001111221122122112121211222211111221222112212122211112221221111212111222212111111111111111111", "positions_angstrom": [[2.121, 7.28, 5.466], [0.091, 1.91, 15.729], [10.264, 1.556, 8.201], [2.217, 1.149, 12.322], [2.691, 8.242, 7.955], [8.355, 8.876, 7.02], [4.831, 10.38, 6.349], [0.05, 10.174, 6.24], [6.416, 10.483, 10.576], [6.27, 8.581, 8.588], [0.687, 0.964, 6.977], [1.416, 6.429, 12.818], [1.477, 2.514, 10.103], [10.127, 7.461, 5.837], [0.554, 6.88, 11.55], [0.096, 8.623, 8.253], [5.405, 4.219, 6.616], [5.951, 7.22, 9.607], [1.073, 3.748, 7.806], [0.381, 2.865, 8.96], [3.674, 9.359, 5.771], [9.574, 4.118, 11.226], [3.021, 3.514, 5.942], [7.465, 8.809, 12.178], [0.8, 4.905, 5.482], [5.309, 5.844, 13.809], [3.791, 5.526, 13.333], [1.287, 0.53, 13.476], [0.868, 6.426, 6.049], [4.972, 9.8, 12.785], [1.425, 3.586, 6.23], [3.498, 0.993, 8.572], [4.831, 1.484, 5.875], [4.603, 10.494, 7.942], [8.009, 1.639, 12.247], [6.742, 6.724, 6.858], [9.913, 8.779, 6.79], [4.023, 2.496, 8.174], [3.438, 0.857, 10.14], [3.776, 3.043, 11.589], [10.106, 3.207, 12.436], [7.971, 4.345, 11.347], [6.857, 8.356, 7.102], [5.236, 8.011, 10.819], [9.996, 8.081, 11.985], [10.285, 5.542, 11.044], [7.317, 6.605, 10.253], [1.055, 6.288, 7.668], [2.421, 5.969, 14.07], [7.374, 5.807, 11.692], [1.317, 7.613, 8.558], [8.629, 8.011, 13.019], [0.813, 2.128, 5.827], [10.269, 0.562, 12.842], [2.126, 0.716, 7.72], [1.324, 1.695, 14.628], [2.064, 4.628, 14.903], [6.137, 9.443, 6.106], [9.609, 3.422, 9.747], [1.33, 7.397, 10.175], [5.947, 9.356, 11.615], [2.656, 7.279, 14.946], [5.504, 7.329, 14.387], [5.452, 5.758, 7.229], [9.297, 1.904, 13.119], [3.242, 7.932, 6.438], [4.287, 6.706, 6.622], [1.867, 9.668, 14.004], [4.372, 2.923, 6.631], [5.309, 5.519, 8.836], [2.71, 2.012, 11.076], [8.298, 6.424, 12.844], [7.594, 1.878, 21.007], [7.967, 5.838, 19.136], [2.445, 3.419, 22.513], [4.195, 4.833, 22.999], [4.133, 5.601, 19.135], [1.992, 4.239, 16.955], [4.194, 10.08, 23.012], [5.949, 5.945, 22.719], [5.989, 8.615, 20.322], [9.444, 3.415, 22.517], [0.694, 4.83, 22.999], [2.293, 8.862, 20.284], [0.66, 10.018, 20.859], [2.444, 0.693, 22.716], [9.466, 8.592, 20.262], [4.194, 8.706, 24.484], [0.61, 0.292, 18.54], [7.691, 3.458, 24.472], [6.027, 4.213, 16.836], [4.413, 10.104, 16.087], [9.446, 2.164, 24.101], [2.444, 8.667, 22.529], [4.191, 3.461, 24.47], [0.696, 10.078, 23.012], [0.322, 3.184, 16.637], [5.517, 7.104, 19.114], [5.298, 1.722, 19.4], [0.777, 6.36, 19.002], [6.125, 9.827, 18.62], [7.697, 4.831, 23.002], [0.694, 6.265, 24.53], [7.626, 9.831, 20.881], [4.195, 1.022, 24.529], [5.942, 3.42, 22.515], [5.942, 8.668, 22.529], [2.162, 4.657, 18.998], [7.671, 4.626, 20.87], [0.695, 1.021, 24.531], [0.698, 3.459, 24.47], [9.32, 7.304, 18.566], [2.445, 7.412, 24.108], [4.377, 4.497, 20.836], [7.7, 6.264, 24.533], [9.444, 0.688, 22.721], [5.947, 0.693, 22.719], [2.83, 7.1, 19.497], [9.826, 4.97, 19.451], [8.81, 8.429, 14.516], [1.073, 6.043, 17.063], [9.446, 5.943, 22.715], [9.443, 8.664, 22.528], [4.195, 6.266, 24.528], [6.185, 3.263, 20.426], [7.693, 10.078, 23.014], [5.945, 2.169, 24.1], [7.735, 7.383, 20.468], [4.367, 0.937, 17.584], [0.44, 1.968, 19.529], [0.559, 7.388, 20.773], [2.446, 2.169, 24.098], [4.195, 9.512, 20.881], [2.444, 5.945, 22.714], [2.694, 0.054, 18.854], [2.977, 2.319, 17.195], [7.421, 0.764, 19.317], [7.695, 1.019, 24.534], [9.446, 7.411, 24.108], [0.695, 8.706, 24.484], [5.947, 7.414, 24.11], [6.007, 4.555, 18.876], [7.69, 8.705, 24.486], [7.447, 5.672, 17.145], [8.954, 10.294, 10.519], [0.116, 0.536, 16.595], [9.143, 10.231, 18.891], [7.867, 2.633, 18.685], [6.072, 2.506, 10.718], [6.873, 8.142, 16.513], [2.784, 2.319, 20.278], [5.627, 2.272, 16.616], [0.905, 8.714, 18.615], [3.915, 8.948, 14.414], [4.137, 4.944, 17.158], [5.779, 4.668, 14.829], [0.462, 8.271, 15.956], [9.274, 2.07, 14.734], [5.942, 5.535, 12.308], [3.891, 2.682, 14.331], [9.321, 3.063, 20.257]]}, "structure_after_r2SCAN": {"cell_angstrom": [10.5, 10.5, 30.0], "elements": "O Si O O O O Si O O O Si O O O Si O O Si O Si O Si O O O Si O Si Si O Si Si O O O O Si O O O O O Si O O O O O Si Si Si Si O O O O O O O O Si O O Si Si Si O O Si O Si O O Hf O Hf Hf Hf Hf O Hf O Hf Hf O O Hf O Hf O Hf O Hf O O Hf O O O Hf O Hf O O O O O O O O O O Hf O O O O O O O O O O O Hf Hf Hf O Hf O O Hf O O O O Hf O Hf O Hf O O O Ba O O O Ba Ba Ba O O Lu O O Ba O O Ba Lu", "tags": "01010000100110100100010101110100001000111101111011010101101111101001001111221122122112121211222211111221222112212122211112221221111212111222212111111111111111111", "positions_angstrom": [[2.121, 7.28, 5.466], [-0.528, 1.929, 15.41], [10.264, 1.556, 8.201], [2.131, 1.322, 12.375], [2.691, 8.242, 7.955], [8.355, 8.876, 7.02], [4.831, 10.38, 6.349], [0.05, 10.174, 6.24], [6.124, 10.556, 10.47], [6.27, 8.581, 8.588], [0.687, 0.964, 6.977], [1.144, 6.628, 12.773], [1.418, 2.539, 10.112], [10.127, 7.461, 5.837], [0.37, 7.006, 11.453], [0.096, 8.623, 8.253], [5.405, 4.219, 6.616], [5.857, 7.247, 9.633], [1.073, 3.748, 7.806], [0.381, 2.865, 8.96], [3.674, 9.359, 5.771], [9.459, 4.229, 11.074], [3.021, 3.514, 5.942], [7.251, 8.899, 12.051], [0.8, 4.905, 5.482], [5.0, 5.875, 13.852], [3.493, 5.663, 13.258], [1.036, 0.492, 13.222], [0.868, 6.426, 6.049], [4.768, 9.855, 12.729], [1.425, 3.586, 6.23], [3.498, 0.993, 8.572], [4.831, 1.484, 5.875], [4.603, 10.494, 7.942], [7.988, 1.714, 11.629], [6.742, 6.724, 6.858], [9.913, 8.779, 6.79], [4.023, 2.496, 8.174], [3.346, 0.886, 10.135], [3.689, 3.155, 11.507], [10.018, 3.278, 12.24], [7.866, 4.44, 11.31], [6.857, 8.356, 7.102], [5.028, 8.057, 10.738], [9.748, 8.185, 11.733], [10.149, 5.661, 10.905], [7.176, 6.659, 10.341], [1.055, 6.288, 7.668], [2.114, 6.097, 14.0], [7.217, 5.848, 11.786], [1.317, 7.613, 8.558], [8.472, 8.159, 12.872], [0.813, 2.128, 5.827], [10.143, 0.606, 12.36], [2.126, 0.716, 7.72], [0.812, 1.455, 14.521], [1.563, 4.779, 14.726], [6.137, 9.443, 6.106], [9.575, 3.546, 9.593], [1.311, 7.446, 10.157], [5.717, 9.44, 11.538], [2.404, 7.346, 14.946], [5.247, 7.387, 14.345], [5.452, 5.758, 7.229], [9.156, 1.917, 12.667], [3.242, 7.932, 6.438], [4.287, 6.706, 6.622], [1.593, 9.556, 13.515], [4.372, 2.923, 6.631], [5.309, 5.519, 8.836], [2.654, 2.069, 11.076], [8.154, 6.554, 12.866], [6.521, 2.235, 20.718], [6.876, 6.178, 19.093], [1.328, 3.765, 22.334], [3.079, 5.179, 22.82], [3.087, 5.913, 18.924], [1.148, 4.463, 16.747], [3.078, 10.426, 22.834], [4.833, 6.291, 22.54], [4.878, 8.976, 20.16], [8.327, 3.761, 22.338], [-0.422, 5.176, 22.82], [1.195, 9.125, 20.111], [-0.466, 10.337, 20.636], [1.328, 1.039, 22.538], [8.374, 8.911, 20.11], [3.077, 9.052, 24.306], [-0.516, 0.562, 18.411], [6.575, 3.804, 24.293], [5.327, 4.24, 16.965], [3.349, 10.364, 15.868], [8.329, 2.51, 23.922], [1.328, 9.013, 22.35], [3.075, 3.807, 24.291], [-0.42, 10.425, 22.834], [-0.408, 3.338, 16.111], [4.424, 7.436, 19.033], [4.19, 2.08, 19.277], [-0.292, 6.656, 18.744], [4.964, 10.199, 18.439], [6.58, 5.177, 22.824], [-0.422, 6.611, 24.351], [6.505, 10.22, 20.658], [3.079, 1.368, 24.35], [4.826, 3.767, 22.336], [4.826, 9.014, 22.35], [1.113, 4.948, 18.767], [6.598, 4.927, 20.74], [-0.421, 1.367, 24.352], [-0.419, 3.805, 24.291], [8.224, 7.624, 18.42], [1.329, 7.758, 23.93], [3.248, 4.829, 20.649], [6.584, 6.611, 24.354], [8.328, 1.034, 22.543], [4.831, 1.039, 22.54], [1.728, 7.418, 19.209], [8.764, 5.302, 19.327], [8.745, 8.7, 14.314], [0.111, 6.297, 16.8], [8.33, 6.289, 22.536], [8.327, 9.01, 22.349], [3.079, 6.612, 24.35], [5.047, 3.604, 20.309], [6.577, 10.424, 22.836], [4.829, 2.515, 23.921], [6.653, 7.752, 20.362], [3.336, 1.073, 17.483], [-0.693, 2.307, 19.276], [-0.523, 7.689, 20.553], [1.33, 2.515, 23.92], [3.078, 9.826, 20.704], [1.327, 6.291, 22.535], [1.589, 0.305, 18.679], [2.035, 2.545, 17.049], [6.286, 1.118, 19.055], [6.579, 1.366, 24.356], [8.33, 7.757, 23.93], [-0.421, 9.052, 24.306], [4.83, 7.76, 23.931], [4.994, 4.97, 18.836], [6.574, 9.051, 24.307], [6.553, 5.893, 17.096], [8.633, 10.227, 10.188], [-0.776, 0.698, 16.419], [7.993, 10.535, 18.622], [6.682, 3.09, 18.354], [5.919, 2.674, 10.626], [6.876, 8.317, 16.29], [1.658, 2.65, 20.081], [4.733, 2.299, 16.569], [-0.201, 8.994, 18.419], [3.588, 9.012, 14.297], [3.263, 5.02, 17.062], [5.274, 4.667, 14.896], [0.393, 8.677, 15.847], [8.806, 1.964, 14.233], [5.806, 5.511, 12.417], [3.361, 2.796, 14.404], [8.233, 3.403, 20.095]]}, "run_times": ["melt and quench of 2 cells with the learned potential PET-MAD, 64 runs (161 atoms): 1,954 to 5,116 s each on 4 vCPUs (AMD EPYC, Intel Xeon).", "r²SCAN relaxation, 128 runs (161 atoms): 110 to 1,022 s each on 16 vCPUs (AMD EPYC, Intel Xeon).", "HSE06 single point, 4 runs (161 atoms): 421 to 685 s each on 16 vCPUs (AMD EPYC, Intel Xeon)."]}